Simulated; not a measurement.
{"formula": "CaAg2MnBr6", "space_group": "R-3", "property": "orbital make-up of the electronic states", "method": {"name": "r²SCAN+U+rVV10 (U = 1.7 eV on Mn), with Löwdin's projections of the states", "program": "our DFT code", "known_error": "In our tests on eleven compounds of Cr to Ni, VASP's U, which acts on other orbitals than our DFT code's, gave the d states 1 to 9 points more of the valence edge, in one made the lowest empty state another band's, and moved the d states' centre up by up to 0.4 eV and the anion's p down by up to 0.6 in the five where those were compared, while another choice of orbitals often changes a share by 10 to 60% of itself."}, "notes": ["Our DFT code projects the states on free atoms' orbitals, made orthogonal by Löwdin's method, and our own script averages over energy, so counts and shares are approximate.", "A shell's centre is the mean energy of the middle 80% of its filled states, over all its element's atoms, and its marks are the means around their 10% and 90% points. Its count includes its share of the bonds, so a formally empty shell has one too.", "Energies are from the valence-band top, and states are counted down to −12 eV, or −17 for Br 4p. A shell may have gaps between its marks, so its centre is a mean and needn't be a level. Weight in a distant band can pull a mark far out, and the centre too.", "The U lowers the filled states of the shell that it acts on and raises the empty ones, so these figures depend on its size.", "The shares of the highest filled and the lowest empty state are means over any states that are degenerate with them. Those within 0.3 eV can differ, since a flatter band nearby can outweigh that state.", "The empty d shell of Ca is projected on for the shares, and not for the counts.", "The d shell of Ca is wide enough to take in part of the neighbours' states, so its weight in the filled states can be too high.", "These states are calculated without spin–orbit coupling, which would split Br 4p.", "The remaining notes are on the crystal's structure and ground state.", "In our tests on five chlorides and bromides, the gap in r²SCAN with a U was up to 1.5 eV too narrow.", "r²SCAN+U+rVV10 can choose the wrong magnetic order, or give one to a crystal that really has none."], "caution": "Some of these results are doubtful; see the notes after them.", "structure": {"cell": {"a": 6.983, "c": 19.555}, "sites": [["Ag", "6c", 0, 0, 0.1811], ["Ca", "3a", 0, 0, 0], ["Mn", "3b", 0, 0, 0.5], ["Br", "18f", 0.0129, 0.3593, 0.247]], "relaxed_in": "r²SCAN+U+rVV10 (U = 1.7 eV on Mn)", "starting_structure": "a calculated one from the Alexandria database"}, "values": {"filled_shells": {"Ag 4d": {"electrons_per_atom": 9.9, "centre_eV": -1.95, "lower_mark_eV": -3.2, "upper_mark_eV": -0.4}, "Mn 3d": {"electrons_per_atom": 5.2, "centre_eV": -3.58, "lower_mark_eV": -4.3, "upper_mark_eV": -1.5}, "Br 4p": {"electrons_per_atom": 5.6, "centre_eV": -2.32, "lower_mark_eV": -3.9, "upper_mark_eV": -0.4}}, "shares_within_0.3_eV_of_the_valence_band_top_percent": {"Br 4p": 59, "Ag 4d": 38, "Ca 3d": 1, "Mn 3d": 1, "the rest": 1}, "shares_within_0.3_eV_of_the_conduction_band_bottom_percent": {"Br 4p": 9, "Mn 3d": 7, "the rest": 83}, "shares_of_the_highest_filled_state_percent": {"Br 4p": 64, "Ag 4d": 33, "Mn 3d": 2, "the rest": 1}, "shares_of_the_lowest_empty_state_percent": {"Br 4p": 6, "Mn 3d": 3, "the rest": 91}}, "ground_state": {"method": "r²SCAN+U+rVV10", "program": "our DFT code", "energy_above_hull_meV_per_atom": 33, "magnetic_order": "antiferromagnetic", "kind_of_order_is_decided_in_this_method": false}, "notes_on_the_results": {"notes": ["The rest of the states lies in shells that aren't named, such as most elements' outer s, or in no orbital, as between the atoms. At the conduction-band bottom it is so large that the named shells are a poor description. Most metals' empty p shells aren't projected on, so their neighbours' counts and shares take in part of that weight.", "The remaining notes are on the crystal's structure and ground state.", "The magnetic order is undecided, since the lowest states are too close to rank with confidence.", "The gap depends on the order: in r²SCAN+U+rVV10 and on the same k-points, another state, with a net moment of 5.0 μB per formula unit, has a gap that is 0.12 eV narrower."]}, "run_times": {"this_property": ["Our DFT code, r²SCAN+U+rVV10 single point with density of states, 2 runs (20 atoms, 48 k-points, 405-point k-mesh for the density of states, spin-polarised): 2.4 to 3.0 min each on 16 vCPUs (Intel Xeon).", "Of these, the runs added for the analysis of the shells (methods run: r²SCAN+U+rVV10) used 38 vCPU-minutes.", "Of these, the runs added for the analysis of the band edges (methods run: r²SCAN+U+rVV10) used 47 vCPU-minutes.", "A calculation may also rest on runs that weren't added for it."]}}